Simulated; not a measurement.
{"formula": "KLiSn", "space_group": "I4/mmm", "property": "Bader charges", "method": {"name": "r²SCAN, with Bader's analysis of the density", "program": "our DFT code", "known_error": "In our tests on over 100 crystals, our DFT code's and VASP's mean charges of an element differed by 0.01 e in the median, and by about 0.3 e at most, in perchlorates, where our DFT code's match a calculation with all the electrons."}, "notes": ["A Bader charge is not an oxidation state: in a salt it's usually smaller, and in an alloy it also counts how the atoms share the space.", "Our own script averages the atoms' charges, and gives any maximum of the density on a bond between two like atoms of a non-metal or metalloid to those atoms.", "Electrons between the atoms, as in an electride, count as an atom's unless the density has a maximum there.", "The values leave out spin–orbit coupling."], "values": {"mean_charges_e": {"K": 0.73, "Li": 0.85, "Sn": -1.59}, "mean_basin_volumes_Å3": {"K": 26.8, "Li": 4.6, "Sn": 67.2}}, "structure": {"cell": {"a": 4.995, "c": 15.791}, "sites": [["K", "4e", 0, 0, 0.1766], ["Li", "4c", 0, 0.5, 0], ["Sn", "4e", 0, 0, 0.4098]], "relaxed_in": "r²SCAN", "starting_structure": "a calculated one from the Alexandria database"}, "ground_state": {"method": "r²SCAN", "program": "our DFT code", "energy_above_hull_meV_per_atom": 10, "magnetic_order": "none"}, "run_times": {"this_property": ["Our DFT code, r²SCAN single point with Bader charges (6 atoms, 512 k-points): 25 s on 4 vCPUs (Intel Xeon)."]}}